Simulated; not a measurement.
{"formula": "Ca2MgFeO6", "space_group": "C2/m", "property": "band gap", "method": {"name": "HSE06, without phonons or spin–orbit coupling", "program": "dft", "known_error": "In our tests HSE06 and r²SCAN disagreed on which magnets are half-metals, as on Co₂MnSi and Co₂FeSi, and we have no test of one spin's gap against measurement."}, "notes": ["HSE06 exaggerates a metal's splitting of the spins, and can make a half-metal of one that really has no such gap, or no moments.", "The calculation keeps the crystal's symmetry, so it could miss a gap that needs orbitals or charges to order, or atoms to pair.", "The remaining notes are on the crystal's structure and ground state.", "r²SCAN+U can choose the wrong magnetic order, or give one to a crystal that really has none."], "caution": "The crystal's structure or ground state is in some doubt; see the notes after the results.", "structure": {"cell": {"a": 9.26, "b": 5.334, "c": 5.394, "beta": 125.38}, "sites": [["Ca", "4i", 0.2489, 0, 0.7428], ["Mg", "2a", 0, 0, 0], ["Fe", "2d", 0, 0.5, 0.5], ["O", "4i", 0.2629, 0, 0.1918], ["O", "8j", 0.0377, 0.26, 0.3015]], "relaxed_in": "r²SCAN+U (U = 2.5 eV on Fe)", "starting_structure": "a calculated one from the Alexandria database"}, "values": {"band_gap_eV": 0.0, "gap_of_one_spin_eV": 2.94, "sizes_of_the_largest_moments_within_atomic_spheres_μB": {"Fe": 2.5, "O": 0.2}}, "ground_state": {"method": "r²SCAN+U", "program": "dft", "energy_above_hull_meV_per_atom": 109, "band_gap_eV": 0.0, "magnetic_order": "ferromagnetic"}, "notes_on_the_results": {"notes": ["It is a half-metal in HSE06: the majority spin has a gap of 2.94 eV, with the Fermi level about 0.8 eV above the gap's lower edge.", "In r²SCAN+U it is a half-metal too.", "The remaining notes are on the crystal's structure and ground state.", "The crystal's relaxation began in space group I4/m with 10 atoms in the primitive cell, and didn't keep that symmetry.", "The ground state's Fermi level lies about 0.4 eV below a gap of about 1.0 eV, with 1 hole between them for every 10 atoms.", "The crystal comes out as a metal with its U, which suits insulators: a U favours moments, and an order of charges or orbitals that would open a gap can be missed."]}, "run_times": {"this_property": ["HSE06 single point with band energies, 2 runs (10 atoms, 5×5×5 k-mesh, bands at 17 k-points, spin-polarised): 53 to 70 s each on 16 vCPUs (AMD EPYC).", "PBEsol+U single point, 6 runs (10 atoms, 3×3×3 k-mesh, spin-polarised): 6 to 7 s each on 4 vCPUs (AMD EPYC), summing to 40 s.", "PBEsol+U search for the lowest filling of the orbitals (10 atoms, 3×3×3 k-mesh, spin-polarised, light settings): 18 s on 4 vCPUs (AMD EPYC).", "Together these used 37 vCPU-minutes."]}}